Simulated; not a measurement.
{"series": "dissociative adsorption, as the face changes (reaction: PCl₃(g) → PCl₂* + Cl*; crystal: Si; cover of the other sites: H)", "what_changes": "the face", "about": "These values are gathered from the members' own records, and the series may have further members that aren't given here. A pair of members is compared in the methods that have both. The methods disagree on it if two put it in opposite orders, each by more than any stated margin, and it's otherwise too close to tell if one is within that margin. Signs are counted likewise. A percentage is null where the mean size is within the margin. Agreement between methods doesn't show that they're right.", "quantities": [{"quantity": "the adsorption energy, in eV", "methods_and_checks": [{"for": ["(001)-2×1 with rebonded SB steps, at two neighbouring rebonded atoms at a step's foot (bare Si and bare Si)"], "about": "Plane-wave PAW DFT on slabs in the DFT code, with no zero-point terms. A learned potential proposed the structures, r²SCAN+rVV10 converged them, and any other method is a single point on those. This sort of step missed our check against measurements. Against 3 measured activation energies of hydrides' and HCl's sticking on Si(001) and Ge(001), with zero-point terms added and the lowest of our mechanisms for each, r²SCAN+rVV10 was off by 0.33 eV on average (98% of their mean size), and too low in each. On the same structures the error was 0.26 eV (77%) in HSE06-D3(BJ), 0.21 eV (62%) in rev-vdW-DF2, 0.19 eV (57%) in RPBE. An apparent activation energy of sticking is only a rough measure of the saddle's energy from the gas. RPBE has no dispersion term, so can put a state that dispersion binds, as it does a large adsorbed molecule, far too high. The methods' agreement is therefore also counted without it."}, {"for": ["(110), at two bonded surface atoms (bare Si and bare Si)"], "about": "Plane-wave PAW DFT on slabs in the DFT code, with no zero-point terms. A learned potential proposed the structures, r²SCAN+rVV10 converged them, and any other method is a single point on those. This sort of step missed our check against measurements. Against 3 measured activation energies of hydrides' and HCl's sticking on Si(001) and Ge(001), with zero-point terms added and the lowest of our mechanisms for each, r²SCAN+rVV10 was off by 0.33 eV on average (98% of their mean size), and too low in each. On the same structures the error was 0.26 eV (77%) in HSE06-D3(BJ), 0.21 eV (62%) in rev-vdW-DF2, 0.19 eV (57%) in RPBE. An apparent activation energy of sticking is only a rough measure of the saddle's energy from the gas. RPBE has no dispersion term, so can put a state that dispersion binds, as it does a large adsorbed molecule, far too high. The methods' agreement is therefore also counted without it. A value “on a cluster” is a hybrid's on the slab, corrected to the named method on a cluster that is cut from it, and so isn't independent of that hybrid's."}], "members": [{"member": "(001)-2×1 with rebonded SB steps, at two neighbouring rebonded atoms at a step's foot (bare Si and bare Si)", "r²SCAN+rVV10": -1.55, "HSE06-D3(BJ)": -1.7, "rev-vdW-DF2": -1.67, "RPBE": -0.5, "ωB97M-V": -1.68}, {"member": "(110), at two bonded surface atoms (bare Si and bare Si)", "r²SCAN+rVV10": -0.67, "CCSD(T) on a cluster": -0.63, "HSE06-D3(BJ)": -0.84, "rev-vdW-DF2": -0.53, "RPBE": 0.31, "ωB97M-V on a cluster": -0.63}], "agreement": {"margin": 0.03, "all methods but RPBE and CCSD(T) on a cluster and ωB97M-V on a cluster": {"on_each_member's_sign": {"agree": 2, "disagree": 0}, "on_each_pair's_order": {"agree": 1, "disagree": 0}}, "all methods": {"on_each_member's_sign": {"agree": 1, "disagree": 1}, "on_each_pair's_order": {"agree": 1, "disagree": 0}}, "HSE06-D3(BJ) against r²SCAN+rVV10": {"on_each_member's_sign": {"agree": 2, "disagree": 0}, "on_each_pair's_order": {"agree": 1, "disagree": 0}, "mean_difference": -0.16, "mean_absolute_difference_as_percent_of_the_mean_size": 14.4, "mean_absolute_difference_in_changes_between_members_as_percent_of_their_mean_size": 2.3}, "rev-vdW-DF2 against r²SCAN+rVV10": {"on_each_member's_sign": {"agree": 2, "disagree": 0}, "on_each_pair's_order": {"agree": 1, "disagree": 0}, "mean_difference": 0.01, "mean_absolute_difference_as_percent_of_the_mean_size": 11.7, "mean_absolute_difference_in_changes_between_members_as_percent_of_their_mean_size": 29.5}, "RPBE against r²SCAN+rVV10": {"on_each_member's_sign": {"agree": 1, "disagree": 1}, "on_each_pair's_order": {"agree": 1, "disagree": 0}, "mean_difference": 1.02, "mean_absolute_difference_as_percent_of_the_mean_size": 91.4, "mean_absolute_difference_in_changes_between_members_as_percent_of_their_mean_size": 8.0}}}, {"quantity": "the reaction energy, in eV", "methods_and_checks": [{"for": ["(001)-2×1 with rebonded SB steps, at two neighbouring rebonded atoms at a step's foot (bare Si and bare Si)"], "about": "Plane-wave PAW DFT on slabs in the DFT code, with no zero-point terms. A learned potential proposed the structures, r²SCAN+rVV10 converged them, and any other method is a single point on those. This sort of step missed our check against measurements. Against 3 measured activation energies of hydrides' and HCl's sticking on Si(001) and Ge(001), with zero-point terms added and the lowest of our mechanisms for each, r²SCAN+rVV10 was off by 0.33 eV on average (98% of their mean size), and too low in each. On the same structures the error was 0.26 eV (77%) in HSE06-D3(BJ), 0.21 eV (62%) in rev-vdW-DF2, 0.19 eV (57%) in RPBE. An apparent activation energy of sticking is only a rough measure of the saddle's energy from the gas. RPBE has no dispersion term, so can put a state that dispersion binds, as it does a large adsorbed molecule, far too high. The methods' agreement is therefore also counted without it."}, {"for": ["(110), at two bonded surface atoms (bare Si and bare Si)"], "about": "Plane-wave PAW DFT on slabs in the DFT code, with no zero-point terms. A learned potential proposed the structures, r²SCAN+rVV10 converged them, and any other method is a single point on those. This sort of step missed our check against measurements. Against 3 measured activation energies of hydrides' and HCl's sticking on Si(001) and Ge(001), with zero-point terms added and the lowest of our mechanisms for each, r²SCAN+rVV10 was off by 0.33 eV on average (98% of their mean size), and too low in each. On the same structures the error was 0.26 eV (77%) in HSE06-D3(BJ), 0.21 eV (62%) in rev-vdW-DF2, 0.19 eV (57%) in RPBE. An apparent activation energy of sticking is only a rough measure of the saddle's energy from the gas. RPBE has no dispersion term, so can put a state that dispersion binds, as it does a large adsorbed molecule, far too high. The methods' agreement is therefore also counted without it. A value “on a cluster” is a hybrid's on the slab, corrected to the named method on a cluster that is cut from it, and so isn't independent of that hybrid's."}], "members": [{"member": "(001)-2×1 with rebonded SB steps, at two neighbouring rebonded atoms at a step's foot (bare Si and bare Si)", "r²SCAN+rVV10": -3.39, "HSE06-D3(BJ)": -3.62, "rev-vdW-DF2": -3.35, "RPBE": -2.5, "ωB97M-V": -3.84}, {"member": "(110), at two bonded surface atoms (bare Si and bare Si)", "r²SCAN+rVV10": -3.08, "CCSD(T) on a cluster": -3.24, "HSE06-D3(BJ)": -3.25, "rev-vdW-DF2": -2.82, "RPBE": -1.84, "ωB97M-V on a cluster": -3.21}], "agreement": {"margin": 0.03, "all methods but RPBE and CCSD(T) on a cluster and ωB97M-V on a cluster": {"on_each_member's_sign": {"agree": 2, "disagree": 0}, "on_each_pair's_order": {"agree": 1, "disagree": 0}}, "all methods": {"on_each_member's_sign": {"agree": 2, "disagree": 0}, "on_each_pair's_order": {"agree": 1, "disagree": 0}}, "HSE06-D3(BJ) against r²SCAN+rVV10": {"on_each_member's_sign": {"agree": 2, "disagree": 0}, "on_each_pair's_order": {"agree": 1, "disagree": 0}, "mean_difference": -0.2, "mean_absolute_difference_as_percent_of_the_mean_size": 6.2, "mean_absolute_difference_in_changes_between_members_as_percent_of_their_mean_size": 19.4}, "rev-vdW-DF2 against r²SCAN+rVV10": {"on_each_member's_sign": {"agree": 2, "disagree": 0}, "on_each_pair's_order": {"agree": 1, "disagree": 0}, "mean_difference": 0.15, "mean_absolute_difference_as_percent_of_the_mean_size": 4.6, "mean_absolute_difference_in_changes_between_members_as_percent_of_their_mean_size": 71.0}, "RPBE against r²SCAN+rVV10": {"on_each_member's_sign": {"agree": 2, "disagree": 0}, "on_each_pair's_order": {"agree": 1, "disagree": 0}, "mean_difference": 1.06, "mean_absolute_difference_as_percent_of_the_mean_size": 32.9, "mean_absolute_difference_in_changes_between_members_as_percent_of_their_mean_size": 112.9}}}]}